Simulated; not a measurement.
{"formula": "Ba2Pt6InAl", "space_group": "R-3m", "property": "optical response and colour of a metal", "method": {"name": "r²SCAN", "program": "dft", "known_error": "In our tests on 21 metals, its reflectance near 633 nm missed the measured one by 4 percentage points in the median, but by 19 to 28 in copper, TiN and AuAl₂, and in an earlier test by 38 in VN."}, "notes": ["The spectrum is that of independent particles, without local fields or spin–orbit coupling. The free electrons' damping isn't calculated, but taken as 0.1 eV. The transitions between bands are smeared by 0.1 eV, and their lifetimes, which would smooth peaks and dips, are left out.", "A reflectance is a flat surface's at normal incidence, and the colour is that of its mirror reflection in daylight. They and ε are means over polarisations. The film is free-standing and has that mean ε, and the sunlight is AM1.5G. The sphere is far smaller than the wavelength, and a value for a range is a mean over photon energy.", "The lowest plasmon is taken as the first energy at which ε₁ rises through zero with an ε₂ under 2, or under 5 if that zero is sharp. The strongest peak of energy loss can lie far higher. Over 8 eV ε₁ often grazes zero, so the plasmon can be many eV wide, and another zero could have counted. Its energy hasn't been tested against measurement."], "values": {"unscreened_plasma_energy_of_free_electrons_eV": 2.19, "least_unscreened_plasma_energy_over_polarisations_eV": 1.04, "polarisation_of_plasmon_and_onset": "across c", "lowest_plasmon_eV": 22.34, "interband_onset_eV": null, "reflectance_percent": {"450 nm": 53, "550 nm": 51, "633 nm": 54, "650 nm": 55}, "permittivity_at_633_nm": {"ε1": -1.8, "ε2": 19}, "interband_ε2": {"0.5 eV": 49, "0.75 eV": 32, "1 eV": 37, "1.25 eV": 27, "1.5 eV": 29, "2 eV": 17, "3 eV": 12, "5 eV": 5.1}, "plasmonic_quality_−ε1/ε2_at_633_nm": 0.1, "colour_CIELAB": {"L*": 77, "a*": 1, "b*": -1, "C*": 1}, "sunlight_absorbed_by_an_opaque_piece_percent": 44, "daylight_through_a_10_nm_film_percent": 28, "width_of_hyperbolic_range_eV": 0.0, "absorption_of_a_small_sphere_in_water_um2_per_um3": {"400 to 700 nm": 17, "700 to 1350 nm": 4.6}, "mean_interband_ε2_from_800_to_2500_nm": 34}, "structure": {"cell": {"a": 6.801, "c": 17.256}, "sites": [["Ba", "6c", 0, 0, 0.2913], ["Pt", "18h", 0.1334, 0.8666, 0.1264], ["In", "3a", 0, 0, 0], ["Al", "3b", 0, 0, 0.5]], "relaxed_in": "r²SCAN", "starting_structure": "a calculated one from the Alexandria database"}, "ground_state": {"method": "r²SCAN", "program": "dft", "energy_above_hull_meV_per_atom": 80, "magnetic_order": "none"}, "notes_on_the_results": {"notes": ["The free electrons' plasma energy is 2.19 eV (2.6 across c and 1.0 along c). The plasmon is given for light polarised across c, where the crystal conducts best. That polarisation's ε₁ first rises through zero at 0.32 eV, but with an ε₂ of 85 that is too damped to count as a plasmon. The lowest zero that is sharp, or has little loss, is the plasmon at 22.34 eV.", "For light polarised across c, the ε₂ of the transitions between bands is already over 1 at 0.3 eV, the lowest energy that is looked at, so no onset is given. A clear window, in which it stays under 1 just above the plasmon, is looked for only where the plasmon lies under 5 eV.", "At 633 nm, by axis, ε is −6.0 + 21i across c and 6.5 + 14i along c. Depending on the polarisation, it reflects 60% across c and 43% along c, a contrast of 18 points by the unrounded values.", "The absorption of a small sphere of it in water has no strong, clear peak between 0.5 and 5 eV, but rises to 80 μm² per μm³ by 5 eV. The sphere's plasmon needs ε₁ near −3.5 and a small ε₂.", "From 1.39 eV to 3.52 eV, ε₁ is negative for one polarisation and positive for another, and that is the widest of several such stretches. But to count as hyperbolic it has to be larger in size than ε₂ in both, and no such range is 0.05 eV wide. Within that stretch it comes nearest at 2.61 eV, where ε is −5.4 + 13i across c and 7.5 + 18i along c.", "The remaining notes are on the crystal's structure and ground state.", "The crystal's relaxation began in space group C2/m with 10 atoms in the primitive cell, and ended within 0.03 Å of the higher symmetry of space group R-3m.", "Spin–orbit coupling takes the ground state's density of states at the Fermi level from 0.19 to 0.12 per eV per atom."]}, "run_times": {"this_property": ["r²SCAN single point with independent-particle optics (10 atoms, 294 k-points, 179 bands, k·p interpolation between the k-points): 4.7 min on 16 vCPUs (AMD EPYC)."]}}